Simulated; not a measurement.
{"formula": "RaEuCuFeO5", "space_group": "P4mm", "property": "band gap", "method": {"name": "HSE06, without phonons or spin–orbit coupling", "program": "dft", "known_error": "In our tests on 44 magnetic insulators of 3d metals, HSE06 missed the measured gap, mostly an edge of absorption, by 0.7 eV on average, and was usually too wide."}, "notes": ["Whether the gap is direct is judged in the zone of the magnetic cell, which is twice as large as the crystal's primitive cell and folds its bands.", "HSE06 can hold up moments and open a false gap in a compound that is really a metal, as many with one d electron or a mixed valence are.", "Excitations within a partly filled d shell can absorb light far below this gap.", "HSE06 with spin–orbit coupling isn't set up here for magnets.", "Spin–orbit coupling, which is left out, splits a partly filled f shell, and may change this gap markedly.", "The remaining notes are on the crystal's structure and ground state.", "Nearly all the compounds of Ra from which the hull is built are copies of like elements' compounds, so a missing competing phase is likelier than usual.", "r²SCAN puts Eu's filled 4f levels too high, which narrows the gap of a compound of divalent Eu or closes it, and its volume can be 5% too small. It also binds trivalent Eu too weakly, by about 0.6 eV for each Eu atom beyond its usual error, in our test against measurement.", "r²SCAN+U can choose the wrong magnetic order, or give one to a crystal that really has none."], "caution": "The crystal's structure or ground state is in some doubt; see the notes after the results.", "structure": {"cell": {"a": 3.905, "c": 7.958}, "sites": [["Ra", "1a", 0, 0, 0], ["Eu", "1a", 0, 0, 0.4733], ["Cu", "1b", 0.5, 0.5, 0.2658], ["Fe", "1b", 0.5, 0.5, 0.7149], ["O", "1b", 0.5, 0.5, 0.947], ["O", "2c", 0.5, 0, 0.285], ["O", "2c", 0.5, 0, 0.6522]], "relaxed_in": "r²SCAN+U (U = 2.5 eV on Fe)", "starting_structure": "a guess, made by putting other elements into another crystal's structure, with its cell estimated from like compounds, by learned potentials and a fit to DFT's volumes"}, "values": {"band_gap_eV": 2.62, "gap_type": "indirect", "least_direct_gap_eV": 2.85, "band_gap_with_spin_orbit_eV": null, "sizes_of_the_largest_moments_within_atomic_spheres_μB": {"Eu": 5.94, "Fe": 3.76, "Cu": 0.67, "O": 0.23}}, "ground_state": {"method": "r²SCAN+U", "program": "dft", "energy_above_hull_meV_per_atom": 0, "band_gap_eV": 0.3, "band_gap_with_spin_orbit_eV": 0.31, "magnetic_order": "antiferromagnetic"}, "notes_on_the_results": {"notes": ["The remaining notes are on the crystal's structure and ground state.", "Its Eu has a moment of about 6 μB, which marks it as trivalent, or nearly so. The real trivalent ion has no moment in its ground state, since its orbital moment, which is left out here, cancels its spin. r²SCAN+U also puts its one empty majority-spin 4f level at or just above the Fermi level, which closes any real gap or makes it far too narrow."]}, "run_times": {"this_property": ["HSE06 single point with band energies, 2 runs (18 atoms, 32 k-points, spin-polarised): 74 s (bands at 3 k-points) and 83 s (bands at 5 k-points) on 32 vCPUs (Intel Xeon)."]}}